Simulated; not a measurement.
{"formula": "K", "space_group": "Im-3m", "property": "the elastic constants, and the bulk, shear and Young's moduli", "method": {"name": "small strains, starting from the crystal as relaxed in revTPSS", "program": "VASP 6.6.1", "run_in": "revTPSS", "as_run": ["VASP strained the relaxed crystal, in revTPSS."], "in_general": "The cell is strained slightly along each independent direction, its atoms are relaxed, and the elastic constants are read from the stresses, in the ground state's own method and magnetic order. The moduli are Hill's means for a dense polycrystal at 0 K. They say how a perfect crystal gives at first, and nothing of when it yields or breaks. Our DFT code, VASP or ABINIT gives the forces and stresses, and our own scripts fit the constants to them. Outside our DFT code they also relax the atoms, and they correct VASP's stress for its cutoff."}, "notes": ["VASP strained the relaxed crystal, in revTPSS."], "caution": "Some of these results are doubtful; see the notes after them.", "structure": {"cell": {"a": 5.32}, "sites": [["K", "2a", 0, 0, 0]], "relaxed_in": "revTPSS", "starting_structure": "a measured one from the Crystallography Open Database"}, "values": {"bulk_modulus_in_GPa": 3.4, "shear_modulus_in_GPa": 1.3, "Young's_modulus_in_GPa": 3.4}, "notes_on_the_results": {"notes": ["Elastic constants in GPa (atoms relaxed under strains of about 2%): C₁₁ = 3.9, C₁₂ = 3.1, C₄₄ = 2.8.", "A polycrystal, by Hill's mean: bulk modulus 3.4 GPa, shear modulus 1.3 GPa, Young's modulus 3.4 GPa, Poisson's ratio 0.33. The crystal is so anisotropic that the mean is only a rough guide, since Reuss's and Voigt's bounds put the shear modulus between 0.8 and 1.8 GPa."]}, "run_times": {"this_calculation": ["The learned potential PET-OMat, finite-difference Hessian to precondition DFT's relaxation, 2 runs (1 atom): 1 s each on 4 vCPUs (AMD EPYC).", "VASP, revTPSS relaxation in a fixed cell for the elastic constants, 2 runs (1 atom, 18×18×18 k-mesh, 1 step): 3.5 to 3.7 min each on 4 vCPUs (AMD EPYC).", "Together these used 29 vCPU-minutes."]}}